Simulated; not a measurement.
{"material": "amorphous SiO₂/largely crystalline HfO₂ with an oxide layer of 75% La and 25% Tl", "family": "dipole layers between amorphous silica and largely crystalline hafnia", "design": {"dopant": "Tl", "codopant": "La", "share": 75}, "added_cations_1e14_per_cm2": {"La": 5.44, "Tl": 1.81}, "method": "Learned potentials made this structure. NEP89 quenched the two films, and PET-MAD relaxed them, and then, with every mass set to 25 u, melted the middle of the stack at 5000 K, held it at 3200 K for 4.5 ps, cooled it to 1400 K in 9 ps and then to 100 K, and relaxed it. r²SCAN at 500 eV (PAW, Γ point, dipole correction) then relaxed it for up to 12 steps, towards 0.12 eV/Å. Atoms tagged 0 stayed where the potentials put them, and those tagged 2 moved as one body. The undoped stacks' and crystalline oxides' values were calculated beforehand in the DFT code, with the same PAW files. A threshold shift is the vacuum step of a blank, which is the same stack with a layer of HfO₂, less this stack's.", "check_against_measurements": "This method missed its check: for six elements, differences between mean shifts were 0.32 V off, where 0.25 was allowed and predicting no change gives 0.44. That supports a large change's direction, and not its size. The other quantities are unchecked. No measured shift was compared for Tl.", "limits": "There is no silicon channel, gate metal or fixed charge, and the layer was put at the interface by hand. The potentials have no explicit long-range electrostatics. PET-MAD's energies favour large dipoles more than r²SCAN's do, so it probably exaggerates differences between layers. The slab's free faces can set its gap. The melt's height is fixed by an assumed volume for each oxide, which the added thickness mostly repeats.", "note": "This is one small glass. Its step scatters from glass to glass by 0.6 to 1.2 V, depending on the layer, so only the mean of many is a prediction. A state's shares are as the DFT code divides it among the atoms, and another division would give other shares.", "zero_of_the_shifts": "The blank only adds HfO₂ to HfO₂, which should shift nothing, yet its vacuum step lies 0.26 ± 0.05 V from that of the stack with no layer, for an unknown cause. So the zero of these shifts is unsure by about that much, and those from the blank were mostly more negative than the measured ones.", "threshold_shift_of_all_cells_V": {"mean": -0.825, "standard_error": 0.069, "cells": 127, "mean_from_the_stack_with_no_layer": -0.556}, "r2SCAN": {"vacuum_step_hafnia_less_silica_eV": -1.084, "slab_gap_eV": 3.856, "highest_filled_state_shares": {"O": 0.86, "Si": 0.01, "Hf": 0.03, "La": 0.01, "Tl": 0.08}, "lowest_empty_state_shares": {"O": 0.34, "Si": 0.03, "Hf": 0.01, "La": 0.26, "Tl": 0.35}, "threshold_shift_V": -0.919, "largest_force_left_eV_per_angstrom": 0.112, "dopants": {"La": {"effective_coordination_number": 4.98, "oxygen_bond_angstrom": 2.404, "share_of_its_oxygens_on_Si": 0.73, "share_of_its_oxygens_on_Hf": 0.46}, "Tl": {"effective_coordination_number": 4.78, "oxygen_bond_angstrom": 2.747, "share_of_its_oxygens_on_Si": 1.0, "share_of_its_oxygens_on_Hf": 0.08}}, "Si_O_Si_bridges": 36, "oxygens_on_one_Si": 24, "O_O_bonds": 0}, "structure_from_the_learned_potentials": {"cell_angstrom": [10.5, 10.5, 30.0], "elements": "O O Si O Si Si Si O O O O Si O O O O O O O Si O Si O Si O Si Si O O Si O Si O O O O O Si O O Si O Si Si O O Si O O O O Si Si O O O Si O Si O O O O O O O O Si O Si Si O Hf O O Hf O Hf O O Hf O Hf O O O O O Hf Hf O O Hf O O O O Hf O O Hf O O O O O O O Hf Hf O O O O Hf O Hf O Hf Hf O O Hf Hf Hf O O Hf O O Hf O Hf O O O O Hf O Hf O O O O La O Tl O O O La Tl La La O O O La O La O O", "tags": "011100011011011010010101011011011011110001000101111110110001100010011101221111111222212112211211212112111122122121222221122211212222211122112121111111111111111111", "positions_angstrom": [[1.367, 3.552, 9.151], [10.443, 4.6, 11.161], [6.888, 4.848, 9.688], [4.109, 2.846, 11.82], [2.68, 0.043, 7.356], [1.785, 3.06, 7.655], [7.221, 2.867, 6.04], [2.037, 7.546, 15.3], [9.259, 9.584, 11.21], [1.906, 1.447, 7.588], [6.977, 8.521, 11.378], [3.086, 8.759, 15.062], [5.672, 4.278, 8.743], [2.283, 3.742, 13.444], [2.625, 6.674, 12.255], [3.459, 10.0, 8.702], [4.602, 8.505, 15.628], [0.466, 3.497, 6.73], [2.461, 7.602, 8.682], [4.363, 2.403, 17.252], [6.526, 1.433, 5.639], [2.74, 8.256, 12.132], [8.234, 2.994, 7.392], [7.747, 9.805, 10.668], [9.153, 5.465, 6.662], [8.068, 6.924, 16.724], [9.042, 1.825, 14.122], [6.089, 9.77, 6.873], [7.454, 0.878, 11.047], [6.959, 6.938, 11.892], [8.081, 5.749, 8.981], [0.121, 8.766, 10.923], [2.767, 1.161, 13.35], [5.876, 3.805, 6.253], [3.051, 2.644, 16.383], [10.418, 7.172, 10.947], [6.195, 5.932, 10.761], [0.474, 3.227, 10.48], [10.291, 7.312, 7.975], [7.688, 7.738, 7.45], [4.943, 3.433, 7.564], [10.068, 0.605, 14.01], [8.811, 6.591, 7.783], [9.366, 3.856, 6.51], [3.839, 0.305, 6.208], [3.756, 8.536, 10.852], [5.399, 0.698, 6.605], [1.442, 2.344, 11.402], [9.637, 2.316, 10.22], [7.42, 5.649, 15.876], [3.378, 8.945, 13.455], [10.021, 5.95, 11.971], [8.279, 2.318, 11.124], [5.242, 8.067, 8.663], [7.383, 3.571, 10.568], [5.772, 2.692, 16.5], [3.756, 8.474, 9.234], [8.5, 3.417, 5.12], [6.584, 8.789, 8.04], [8.391, 6.223, 12.05], [0.07, 6.023, 13.456], [1.533, 9.385, 7.06], [3.312, 3.668, 7.353], [7.314, 9.8, 9.089], [4.97, 6.007, 17.222], [0.505, 9.265, 9.452], [5.182, 1.82, 7.795], [1.336, 0.49, 20.412], [8.629, 2.538, 12.686], [2.66, 2.497, 12.464], [1.046, 8.33, 8.238], [1.322, 9.07, 11.955], [8.385, 9.639, 23.345], [4.887, 0.575, 24.872], [6.865, 4.096, 19.145], [8.594, 0.079, 19.315], [1.184, 9.564, 21.14], [5.072, 5.203, 18.944], [8.259, 1.708, 20.483], [5.452, 6.752, 20.3], [10.25, 2.834, 20.703], [10.132, 5.507, 23.064], [1.38, 4.388, 23.349], [3.135, 0.251, 23.061], [3.133, 5.498, 23.054], [1.574, 5.797, 17.438], [10.135, 0.256, 23.053], [3.265, 5.655, 19.723], [1.312, 5.166, 19.312], [6.634, 6.974, 24.446], [1.382, 0.573, 24.874], [1.481, 7.045, 20.733], [4.58, 10.286, 19.429], [1.38, 3.015, 24.823], [10.173, 6.462, 19.287], [4.116, 5.58, 14.626], [4.879, 3.017, 24.827], [8.485, 5.406, 19.644], [3.132, 2.973, 22.867], [7.64, 1.461, 14.885], [6.592, 2.837, 20.797], [8.382, 5.827, 24.88], [8.44, 9.46, 21.183], [1.177, 4.306, 21.296], [8.409, 4.119, 21.277], [4.884, 9.176, 21.226], [10.133, 8.23, 22.866], [6.633, 8.228, 22.862], [6.753, 8.217, 20.771], [10.134, 6.977, 24.451], [4.884, 5.825, 24.868], [3.365, 8.646, 19.14], [10.135, 2.98, 22.866], [1.429, 1.714, 21.468], [3.135, 6.972, 24.442], [3.134, 8.224, 22.858], [10.135, 1.723, 24.447], [6.635, 0.256, 23.055], [6.635, 1.721, 24.451], [3.18, 2.75, 20.596], [6.6, 9.59, 19.204], [8.385, 0.574, 24.873], [1.384, 9.638, 23.344], [3.134, 1.722, 24.451], [10.153, 7.977, 20.722], [4.874, 4.023, 21.173], [8.383, 8.269, 24.819], [3.422, 7.492, 20.734], [4.883, 8.266, 24.816], [8.386, 3.015, 24.821], [4.883, 4.384, 23.348], [6.635, 5.503, 23.057], [8.384, 4.39, 23.351], [2.776, 0.736, 19.706], [7.154, 8.151, 16.122], [8.334, 6.919, 20.994], [1.386, 8.267, 24.817], [4.885, 9.638, 23.345], [0.02, 0.982, 19.581], [5.546, 6.659, 15.43], [1.386, 5.826, 24.875], [9.803, 3.97, 19.035], [6.629, 2.976, 22.87], [9.898, 9.041, 19.006], [7.946, 3.238, 16.66], [9.63, 7.219, 16.478], [9.535, 8.461, 14.141], [9.766, 2.93, 15.137], [2.331, 9.92, 15.906], [5.094, 1.473, 20.544], [1.467, 1.455, 15.205], [5.158, 0.78, 12.932], [4.258, 5.145, 12.417], [1.674, 5.294, 15.032], [4.296, 3.263, 18.672], [6.074, 6.792, 13.224], [8.058, 0.906, 17.604], [1.08, 8.023, 17.474], [4.641, 0.771, 17.65], [6.461, 10.428, 16.228], [1.752, 3.182, 19.261], [7.626, 6.618, 18.273]]}, "structure_after_r2SCAN": {"cell_angstrom": [10.5, 10.5, 30.0], "elements": "O O Si O Si Si Si O O O O Si O O O O O O O Si O Si O Si O Si Si O O Si O Si O O O O O Si O O Si O Si Si O O Si O O O O Si Si O O O Si O Si O O O O O O O O Si O Si Si O Hf O O Hf O Hf O O Hf O Hf O O O O O Hf Hf O O Hf O O O O Hf O O Hf O O O O O O O Hf Hf O O O O Hf O Hf O Hf Hf O O Hf Hf Hf O O Hf O O Hf O Hf O O O O Hf O Hf O O O O La O Tl O O O La Tl La La O O O La O La O O", "tags": "011100011011011010010101011011011011110001000101111110110001100010011101221111111222212112211211212112111122122121222221122211212222211122112121111111111111111111", "positions_angstrom": [[1.367, 3.552, 9.151], [10.41, 4.649, 11.116], [6.876, 4.87, 9.694], [4.038, 2.946, 11.743], [2.68, 0.043, 7.356], [1.785, 3.06, 7.655], [7.221, 2.867, 6.04], [1.991, 7.728, 15.255], [9.27, 9.652, 11.189], [1.906, 1.447, 7.588], [7.0, 8.548, 11.363], [3.045, 8.932, 15.022], [5.672, 4.278, 8.743], [2.275, 3.804, 13.468], [2.631, 6.72, 12.277], [3.459, 10.0, 8.702], [4.556, 8.704, 15.599], [0.466, 3.497, 6.73], [2.461, 7.602, 8.682], [4.295, 2.707, 17.225], [6.526, 1.433, 5.639], [2.737, 8.297, 12.128], [8.234, 2.994, 7.392], [7.755, 9.841, 10.659], [9.153, 5.465, 6.662], [8.025, 7.21, 16.676], [8.967, 1.933, 14.145], [6.089, 9.77, 6.873], [7.452, 0.915, 11.018], [6.961, 6.974, 11.88], [8.081, 5.749, 8.981], [0.112, 8.795, 10.925], [2.763, 1.25, 13.343], [5.876, 3.805, 6.253], [2.97, 2.928, 16.361], [10.389, 7.209, 10.95], [6.185, 5.967, 10.755], [0.442, 3.265, 10.469], [10.291, 7.312, 7.975], [7.688, 7.738, 7.45], [4.943, 3.433, 7.564], [9.983, 0.694, 14.142], [8.811, 6.591, 7.783], [9.366, 3.856, 6.51], [3.839, 0.305, 6.208], [3.757, 8.558, 10.847], [5.399, 0.698, 6.605], [1.374, 2.4, 11.441], [9.618, 2.35, 10.175], [7.395, 5.911, 15.85], [3.37, 9.054, 13.415], [10.006, 5.978, 11.97], [8.279, 2.348, 11.103], [5.242, 8.067, 8.663], [7.37, 3.602, 10.577], [5.7, 2.984, 16.466], [3.756, 8.474, 9.234], [8.5, 3.417, 5.12], [6.584, 8.789, 8.04], [8.373, 6.23, 12.044], [0.067, 6.042, 13.448], [1.533, 9.385, 7.06], [3.312, 3.668, 7.353], [7.314, 9.8, 9.089], [4.947, 6.282, 17.206], [0.505, 9.265, 9.452], [5.182, 1.82, 7.795], [1.249, 0.842, 20.405], [8.649, 2.572, 12.656], [2.63, 2.583, 12.451], [1.046, 8.33, 8.238], [1.322, 9.105, 11.937], [8.292, 9.986, 23.333], [4.794, 0.921, 24.86], [6.791, 4.432, 19.143], [8.528, 0.414, 19.316], [1.078, 9.925, 21.14], [4.988, 5.514, 18.942], [8.172, 2.04, 20.473], [5.399, 7.082, 20.276], [10.16, 3.185, 20.7], [10.04, 5.854, 23.052], [1.288, 4.734, 23.337], [3.042, 0.598, 23.049], [3.04, 5.845, 23.042], [1.52, 6.082, 17.437], [10.042, 0.603, 23.041], [3.196, 6.0, 19.725], [1.247, 5.505, 19.325], [6.542, 7.321, 24.434], [1.29, 0.92, 24.862], [1.417, 7.408, 20.72], [4.504, 10.615, 19.415], [1.287, 3.362, 24.811], [10.112, 6.803, 19.28], [4.106, 5.729, 14.643], [4.787, 3.363, 24.815], [8.415, 5.748, 19.621], [3.04, 3.319, 22.855], [7.518, 1.64, 14.842], [6.524, 3.177, 20.786], [8.289, 6.173, 24.868], [8.357, 9.804, 21.164], [1.004, 4.688, 21.293], [8.316, 4.463, 21.265], [4.799, 9.512, 21.211], [10.04, 8.576, 22.854], [6.541, 8.575, 22.85], [6.67, 8.555, 20.758], [10.042, 7.324, 24.439], [4.791, 6.172, 24.856], [3.295, 8.971, 19.118], [10.042, 3.327, 22.854], [1.347, 2.059, 21.469], [3.042, 7.318, 24.43], [3.041, 8.571, 22.846], [10.043, 2.07, 24.435], [6.543, 0.602, 23.043], [6.542, 2.068, 24.439], [3.14, 3.044, 20.599], [6.524, 9.922, 19.176], [8.292, 0.92, 24.861], [1.291, 9.985, 23.332], [3.042, 2.068, 24.439], [10.08, 8.317, 20.702], [4.793, 4.351, 21.154], [8.291, 8.615, 24.807], [3.355, 7.832, 20.715], [4.79, 8.613, 24.804], [8.293, 3.362, 24.809], [4.791, 4.73, 23.336], [6.542, 5.85, 23.045], [8.292, 4.737, 23.339], [2.696, 1.056, 19.708], [7.116, 8.42, 16.043], [8.253, 7.265, 20.964], [1.293, 8.614, 24.805], [4.792, 9.984, 23.333], [-0.057, 1.343, 19.57], [5.51, 6.874, 15.392], [1.293, 6.172, 24.863], [9.73, 4.304, 19.024], [6.536, 3.323, 22.858], [9.848, 9.389, 18.987], [7.884, 3.507, 16.628], [9.584, 7.497, 16.426], [9.529, 8.56, 14.067], [9.681, 3.068, 15.126], [2.297, 10.108, 15.857], [5.024, 1.8, 20.526], [1.439, 1.644, 15.167], [5.073, 0.715, 12.711], [4.276, 5.185, 12.454], [1.708, 5.445, 15.063], [4.234, 3.571, 18.64], [6.07, 6.875, 13.214], [8.007, 1.217, 17.592], [1.015, 8.303, 17.427], [4.553, 1.079, 17.631], [6.397, 10.675, 16.263], [1.715, 3.53, 19.303], [7.591, 6.935, 18.225]]}, "run_times": ["melt and quench of 2 cells with the learned potential PET-MAD, 64 runs (162 atoms): 4,202 to 8,250 s each on 4 vCPUs (AMD EPYC).", "r²SCAN relaxation, 127 runs (162 atoms): 141 to 1,299 s each on 16 vCPUs (AMD EPYC, Intel Xeon).", "HSE06 single point, 4 runs (162 atoms): 503 to 770 s each on 16 vCPUs (AMD EPYC, Intel Xeon)."]}